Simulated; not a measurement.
{"formula": "V4RuIr3", "space_group": "Pmc2_1", "property": "Mössbauer parameters", "of": {"nucleus": "193Ir"}, "method": {"name": "r²SCAN", "program": "dft", "known_error": "These runs use the DFT code's usual PAW data, as the ground state did."}, "notes": ["The hyperfine field rests on the calculated magnetic order, leaves out its orbital and dipolar parts, which can be as large, and isn't given as a value. It has hardly been tested at this nucleus, and may be several times off.", "Spin–orbit coupling is left out, which can move the gradients at and beside Ir. In our tests it moved some heavy elements' by next to nothing, and Bi's in Bi₂Se₃ by over half.", "The gradients are those of the magnetic state, whose order, uneven filling of the orbitals or slight distortion can give a site a gradient or an asymmetry that the structure's symmetry forbids.", "Where the asymmetry is near 1, the signs and Vzz's axis say little.", "The remaining notes are on the crystal's structure and ground state.", "r²SCAN can give a metal moments that are too large, or that the real one lacks, and can choose the wrong order."], "caution": "The crystal's structure or ground state is in some doubt; see the notes after the results.", "values": {"sites": {"Ir1": {"isomer_shift_mm_per_s": 1.43, "quadrupole_splitting_mm_per_s": -0.94, "Vzz_1e21_V_per_m2": -6.08, "asymmetry": 0.02, "Vzz_axis": "towards a neighbouring Ru", "contact_hyperfine_field_T": null}, "Ir2": {"isomer_shift_mm_per_s": 1.3, "quadrupole_splitting_mm_per_s": -1.29, "Vzz_1e21_V_per_m2": -7.3, "asymmetry": 0.96, "Vzz_axis": "along a (towards a neighbouring Ru)", "contact_hyperfine_field_T": null}, "Ir3": {"isomer_shift_mm_per_s": 1.18, "quadrupole_splitting_mm_per_s": 1.06, "Vzz_1e21_V_per_m2": 6.36, "asymmetry": 0.7, "Vzz_axis": "towards a neighbouring Ir", "contact_hyperfine_field_T": null}}, "mean_isomer_shift_mm_per_s": 1.3}, "structure": {"cell": {"a": 5.625, "b": 4.432, "c": 8.734}, "sites": [["V", "4c", 0.2473, 0.0695, 0], ["V", "4c", 0.2475, 0.4352, 0.2121], ["Ru", "2a", 0, 0.0681, 0.7463], ["Ir", "2a", 0, 0.4262, 0.4645], ["Ir", "2b", 0.5, 0.0705, 0.7466], ["Ir", "2b", 0.5, 0.4246, 0.4641]], "relaxed_in": "r²SCAN", "starting_structure": "a calculated one from the Alexandria database"}, "ground_state": {"method": "r²SCAN", "program": "dft", "energy_above_hull_meV_per_atom": 0, "magnetic_order": "antiferromagnetic"}, "notes_on_the_results": {"notes": ["The parameters are for atoms at rest. Velocities are for the γ ray of 73 keV. The splitting has the sign of eQVzz, for the ground level's tabulated quadrupole moment Q of +751 mb (Stone, IAEA, INDC(NDS)-0833, 2021). A site's number counts its element's sites in the structure's order.", "At Ir1 the calculation gives a contact hyperfine field of size 11.2 T.", "At Ir2 the calculation gives a contact hyperfine field of size 15.0 T.", "At Ir3 the calculation gives a contact hyperfine field of size 13.9 T.", "By Löwdin's projections in the DFT code, Ir1's d orbitals hold 7.92 electrons, and dxy + dx²−y² − (dxz + dyz)/2 − dz² is −0.02, with z along the axis of Vzz; Ir2's d orbitals hold 7.94 electrons, and dxy + dx²−y² − (dxz + dyz)/2 − dz² is +0.02, with z along the axis of Vzz; Ir3's d orbitals hold 7.94 electrons, and dxy + dx²−y² − (dxz + dyz)/2 − dz² is −0.02, with z along the axis of Vzz. These counts move charge from anions to cations, so they compare only between sites with like neighbours, and to about 0.03 electron. A positive imbalance makes Vzz more positive, but uneven p orbitals, which aren't counted, often outweigh it.", "The isomer shift is against Ir metal, from the density at the nucleus by a straight line that is fitted to the measured shifts of 7 sites. So few sites make the known error itself unsure, and five of them are complex ions, which we calculated in salts of our own choice.", "The remaining notes are on the crystal's structure and ground state.", "The crystal's relaxation began in space group Pmma with 16 atoms in the primitive cell, and didn't keep that symmetry.", "The pattern of the opposed spins is in doubt, since the order that was lowest in rougher runs seems to lack a change of structure by which the ground state gained."]}, "run_times": {"this_property": ["r²SCAN single point with electric field gradients (32 atoms, 250 k-points, spin-polarised): 3.5 min on 16 vCPUs (Intel Xeon).", "r²SCAN single point with electric field gradients on a coarser k-mesh as a check (32 atoms, 128 k-points, spin-polarised): 2.1 min on 16 vCPUs (Intel Xeon).", "r²SCAN single point (32 atoms, 192 k-points, spin-polarised): 4.7 min on 16 vCPUs (Intel Xeon).", "Together these used 2.7 vCPU-hours."]}}